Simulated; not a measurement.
{"formula": "Na5WO4N", "space_group": "Cmc2_1", "property": "surface energy and band edges", "of": {"face": "(1 1 0)", "termination": "NaO, with NaO at 0.27 Å and NaWO at 1.30 Å beneath it as cut"}, "method": {"name": "r²SCAN on a slab, with HSE06 for the band edges that are marked so", "program": "dft", "known_error": "In our tests on ten faces, ionisation energies were on average 0.4 eV off in HSE06 and 0.8 in r²SCAN, and up to 1.1 and 1.7 too low (MgO), and seven faces' affinities 0.3 and 0.4 eV off on average, and up to 0.9 and 1.2; the surface energy is untested."}, "notes": ["The band edges are the crystal's own, and leave out the face's states in the gap.", "The cut breaks 20.0 Na–O (2.26 to 2.52 Å) and 3.3 Na–N (2.38 Å) bonds per nm², for the two new faces together.", "The slab is bare and stoichiometric. A learned potential (PET-OMat) chose its cut and starting positions, from which r²SCAN relaxed it, with its middle held. A reconstruction may have been missed.", "The values leave out spin–orbit coupling.", "The remaining notes are on the crystal's structure and ground state.", "In a wide-gap oxide of Ti, V, Nb, Ta, Mo or W, the gap in r²SCAN is typically 0 to 15% below the measured edge of absorption, by our tests."], "caution": "Some of these results are doubtful; see the notes after them.", "values": {"surface_energy_J_per_m2": 0.77, "ionisation_energy_eV": 4.66, "electron_affinity_eV": 0.94, "ionisation_energy_hse06_eV": 5.34, "electron_affinity_hse06_eV": 0.66, "gap_at_face_eV": 2.57, "filled_surface_states_above_valence_top_eV": 0.78, "empty_surface_states_below_conduction_bottom_eV": 0.38, "tensile_surface_stress_averaged_over_directions_N_per_m": 0.1, "outer_atoms_move_out_from_slab_middle_A": {"O": -0.07, "Na": 0.06}}, "structure": {"cell": {"a": 9.808, "b": 5.758, "c": 10.557}, "sites": [["Na", "4a", 0, 0.0878, 0], ["Na", "8b", 0.1848, 0.1511, 0.2308], ["Na", "8b", 0.1919, 0.4816, 0.4799], ["W", "4a", 0, 0.2906, 0.7156], ["O", "8b", 0.1354, 0.2221, 0.8459], ["O", "8b", 0.1366, 0.1691, 0.6012], ["N", "4a", 0, 0.4057, 0.1859]], "relaxed_in": "r²SCAN", "starting_structure": "a calculated one from the Materials Project", "slab": {"atoms": 110, "thickness_A": 24.8, "surface_cell": {"a": 5.69, "b": 10.56, "gamma": 90.0}}}, "ground_state": {"method": "r²SCAN", "program": "dft", "energy_above_hull_meV_per_atom": 0, "magnetic_order": "none"}, "notes_on_the_results": {"notes": ["Those differ slightly, which adds to the error of any difference between the runs, and can by itself fail a check.", "The lowest of the face's empty states lies only 1.32 eV under the vacuum level, and so may reach well outside the face.", "Another cut of this face gives 0.71 J/m²."]}, "run_times": {"this_property": ["The learned potential PET-OMat, first guess at the structure, which DFT may not use (22 atoms): 8 s on 4 vCPUs (Intel Xeon).", "The learned potential PET-OMat, screening and relaxations of candidate slabs, 4 runs (at most 128 atoms): from 99 s (1 face) to 9.1 min (13 faces) on 16 vCPUs, summing to 16 min.", "r²SCAN relaxation in a fixed cell, 6 runs (6 k-points, cell with vacuum): from 34 s (66 atoms, 6 steps) to 74 s (110 atoms, 5 steps) on 16 vCPUs, summing to 5.0 min.", "r²SCAN single point, 15 runs: from 16 s (66 atoms, 6 k-points, cell with vacuum) to 8.6 min (110 atoms, 50 k-points, cell with vacuum) on 16 vCPUs, summing to 27 min.", "r²SCAN single point, 4 runs (22 atoms): from 10 s to 22 s (both of those: 48 k-points) on 4 vCPUs (AMD EPYC), summing to 67 s.", "r²SCAN single point with band energies, 3 runs (110 atoms, 8 k-points, bands at 18 k-points, cell with vacuum): 1.8 to 2.0 min each on 16 vCPUs (AMD EPYC), summing to 5.6 min.", "r²SCAN single point with band energies, 2 runs (22 atoms, bands at 1 k-point): 9 s (24 k-points) and 12 s (32 k-points) on 4 vCPUs (AMD EPYC).", "HSE06 single point with band energies (22 atoms, 24 k-points, bands at 2 k-points): 25 s on 16 vCPUs (AMD EPYC).", "HSE06 single point, 3 runs (66 atoms, 6 k-points, cell with vacuum): 1.8 to 2.1 min each on 16 vCPUs (AMD EPYC), summing to 5.9 min.", "r²SCAN single point, 2 runs (44 atoms, cell with vacuum): 55 s (16 k-points) and 3.6 min (100 k-points) on 16 vCPUs (AMD EPYC).", "Together these used 17 vCPU-hours.", "These runs were for 6 cuts of its faces together."]}}